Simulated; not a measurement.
{"formula": "V5Si3", "space_group": "I4/mcm", "property": "orbital make-up of the electronic states", "method": {"name": "r²SCAN, with Löwdin's projections of the states", "program": "our DFT code", "known_error": "In our tests on 61 crystals, our DFT code and VASP agreed within 0.05 eV on a centre and 1 point on a share nine times in ten, but another choice of orbitals often changes a share by 10 to 60% of itself, and typically moves a centre by 0.1 eV, or by 0.3 for an early metal's d and 0.7 for a metal's p."}, "notes": ["Our DFT code projects the states on free atoms' orbitals, made orthogonal by Löwdin's method, and our own script averages over energy, so counts and shares are approximate.", "A shell's centre is the mean energy of the middle 80% of its filled states, over all its element's atoms, and its marks are the means around their 10% and 90% points. Its count includes its share of the bonds, so a formally empty shell has one too.", "Energies are from the Fermi level, and states are counted down to −17 eV. A shell may have gaps between its marks, so its centre is a mean and needn't be a level. Weight in a distant band can pull a mark far out, and the centre too.", "Densities of states are of both spins, and are converged to about 5%, except beside narrow peaks and in dips. Those at the Fermi level are averaged over about 0.1 eV, so beside a steep edge they take in its tail.", "The rest of the states lies in shells that aren't named, such as most elements' outer s, or in no orbital, as between the atoms. Most metals' empty p shells aren't projected on, so their neighbours' counts and shares take in part of that weight.", "The remaining notes are on the crystal's structure and ground state.", "A crystal with this formula and space group has been made, but this one began from another, predicted structure, and needn't have the same arrangement of atoms."], "caution": "The crystal's structure or ground state is in some doubt; see the notes after the results.", "values": {"filled_shells": {"V 3d": {"electrons_per_atom": 4.1, "centre_eV": -2.12, "lower_mark_eV": -4.9, "upper_mark_eV": -0.7}, "Si 3p": {"electrons_per_atom": 3.0, "centre_eV": -4.04, "lower_mark_eV": -7.0, "upper_mark_eV": -2.2}}, "states_at_the_fermi_level_per_eV_per_atom": 0.51, "mean_states_per_eV_per_atom_in_ranges_from_the_fermi_level": {"−1.5 to 0 eV": 0.66, "−0.3 to 0 eV": 0.4, "0 to 0.3 eV": 0.7, "0 to 1.5 eV": 1.2}, "shares_at_the_fermi_level_percent": {"V 3d": 92, "Si 3p": 4, "the rest": 4}, "states_at_the_fermi_level_per_eV_per_atom_of_its_element": {"V 3d": 0.76, "Si 3p": 0.056}}, "structure": {"cell": {"a": 6.162, "c": 10.958}, "sites": [["V", "4c", 0, 0, 0], ["V", "16l", 0.1657, 0.6657, 0.1515], ["Si", "4a", 0, 0, 0.25], ["Si", "8h", 0.3674, 0.8674, 0]], "relaxed_in": "r²SCAN", "starting_structure": "a calculated one from the Alexandria database"}, "ground_state": {"method": "r²SCAN", "program": "our DFT code", "energy_above_hull_meV_per_atom": 35, "magnetic_order": "none"}, "notes_on_the_results": {"notes": ["Within 1.5 eV of the Fermi level the density of states, per eV and atom and averaged over about 0.1 eV, is highest (1.73) at +1.05 eV. Within 1.5 eV of the Fermi level it is lowest (0.29) at −0.40 eV.", "The remaining notes are on the crystal's structure and ground state.", "The crystal lies 35 meV per atom above another structure of this formula, a measured one (COD 1539602) in space group I4/mcm too but with its atoms arranged differently."]}, "run_times": {"this_property": ["Our DFT code, r²SCAN single point with density of states (16 atoms, 7×7×7 k-mesh, 12×12×12 k-mesh for the density of states): 25 s on 16 vCPUs (AMD EPYC)."]}}